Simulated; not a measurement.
{"formula": "YMn2C2", "space_group": "Fddd", "property": "plasma frequency and Fermi velocity", "method": {"name": "r²SCAN", "program": "The DFT code and BoltzTraP2 26.3.1", "known_error": "In our tests on 28 metals, its plasma frequencies missed the measured ones by 13% in the median and were mostly too high, most of all in the magnets Fe and FeSn, at 1.7 and 2.6 times the measured."}, "notes": ["BoltzTraP2 interpolated the bands from 729 irreducible k-points. The sums over the Fermi surface are at 300 K, without spin–orbit coupling. The plasma frequency is Drude's, unscreened. All electrons are taken to have one mean free path λ, which isn't calculated. Correlations that make electrons heavier are left out.", "These are the figures of the magnetic order that is given, and can change much with that order.", "The remaining notes are on the crystal's structure and ground state.", "r²SCAN can give a metal moments that are too large, or that the real one lacks, and can choose the wrong order."], "structure": {"origin_choice": 2, "cell": {"a": 6.29, "b": 8.584, "c": 8.828}, "sites": [["Y", "8a", 0.125, 0.125, 0.125], ["Mn", "16g", 0.125, 0.125, 0.49], ["C", "16f", 0.125, 0.426, 0.125]], "relaxed_in": "r²SCAN", "starting_structure": "a calculated one from the Open Quantum Materials Database"}, "values": {"plasma_frequency_eV": 2.0, "rms_fermi_velocity_1e5_m_per_s": 2.22, "resistivity_times_mean_free_path_1e-16_ohm_m2": 29.8, "lowest_plasma_frequency_eV": 1.83, "highest_plasma_frequency_eV": 2.14, "resistivity_times_mean_free_path_along_best_axis_1e-16_ohm_m2": 27.5, "resistivity_times_mean_free_path_along_worst_axis_1e-16_ohm_m2": 33.9}, "ground_state": {"method": "r²SCAN", "program": "dft", "energy_above_hull_meV_per_atom": 69, "magnetic_order": "antiferromagnetic"}, "notes_on_the_results": {"notes": ["The plasma frequency is 2.14 eV along a, 2.01 along c and 1.83 along b, with a root mean square of 2.00. On their own k-mesh, these sums have 0.37 states per eV and atom at the Fermi level.", "The resistivity times λ is 27.5 × 10⁻¹⁶ Ω m² along a, 28.6 along c and 33.9 along b, with a harmonic mean of 29.8."]}, "run_times": {"this_property": ["r²SCAN single point with band energies, 5 runs (10 atoms, 720 k-points, spin-polarised): from 25 s (bands at 125 k-points) to 56 s (bands at 729 k-points) on 16 vCPUs (AMD EPYC), summing to 3.2 min.", "BoltzTraP2, band interpolation and Boltzmann transport, 3 runs (10 atoms, 10 bands): from 6 s (125 irreducible k-points) to 7 s (729 irreducible k-points) on 4 vCPUs, summing to 19 s.", "Together these used 52 vCPU-minutes."]}}